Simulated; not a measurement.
{"formula": "Mn2GeS4", "space_group": "Pnma", "property": "dielectric response", "method": {"name": "r²SCAN finite displacements for the vibrations and the Born charges, by forces and Berry phases, and HSE06 perturbation theory for the electronic permittivity, at 0 K, in its magnetic order", "program": "dft", "known_error": "In our tests of this method on magnetic insulators in which HSE06 gave a value, most of them with a U, the electronic permittivity was typically 5% from the measured one (12 crystals, whose mean errors reached 10%), and the static one typically 7% (15, many measured at room temperature, whose mean errors reached 21%)."}, "notes": ["Perturbation theory here doesn't take r²SCAN with spin, so the electronic permittivity is HSE06's, on the same structure.", "The indices and the reflectance, at normal incidence, hold well below the gap and above the vibrations, and the polarisability is by Clausius and Mossotti's relation. A single permittivity is a mean over directions, and the single index and the reflectance follow from the mean electronic permittivity. The principal indices are listed lowest first, and the birefringence is their spread.", "Tensors have x along a and y in the plane of a and b, and a Born tensor is that of the atom at its site's listed position, with a row for each direction of the field. An element's sites are numbered in the structure's order.", "The listed frequencies are harmonic, at Γ and transverse, with each degenerate set given once. Stability away from Γ wasn't calculated.", "The remaining notes are on the crystal's structure and ground state.", "r²SCAN can choose the wrong magnetic order, or give one to a crystal that really has none."], "caution": "Some of these results are doubtful; see the notes after them.", "values": {"static_permittivity": 12.3, "electronic_permittivity": 5.98, "ionic_permittivity": 6.32, "refractive_index": 2.45, "principal_refractive_indices": [2.392, 2.393, 2.55], "birefringence": 0.158, "reflectance_below_the_gap": 0.176, "electronic_polarisability_Å3_per_formula_unit": 21.1, "static_permittivity_tensor": [[11.7, 0, 0], [0, 12.7, 0], [0, 0, 12.5]], "electronic_permittivity_tensor": [[5.72, 0, 0], [0, 5.73, 0], [0, 0, 6.5]], "born_charges_e": [{"site": "Mn1", "mean": 2.42, "tensor": [[2.04, -0.55, 0.18], [-0.43, 2.45, -0.33], [0.05, -0.14, 2.75]]}, {"site": "Mn2", "mean": 2.69, "tensor": [[2.98, 0, 0.09], [0, 2.69, 0], [-0.01, 0, 2.41]]}, {"site": "Ge", "mean": 2.82, "tensor": [[2.3, 0, -0.08], [0, 2.53, 0], [-0.06, 0, 3.64]]}, {"site": "S1", "mean": -1.98, "tensor": [[-2.41, 0, 0.02], [0, -1.53, 0], [0.14, 0, -2.01]]}, {"site": "S2", "mean": -1.89, "tensor": [[-1.43, 0, -0.07], [0, -1.35, 0], [-0.04, 0, -2.88]]}, {"site": "S3", "mean": -2.03, "tensor": [[-1.74, 0.25, 0], [0.33, -2.4, 0.07], [-0.07, 0.12, -1.95]]}], "infrared_active_frequencies_cm-1": [60, 74, 90, 96, 98, 99, 109, 109, 113, 117, 151, 165, 168, 170, 176, 195, 199, 210, 212, 213, 228, 231, 232, 247, 252, 261, 263, 272, 361, 362, 367, 381, 401, 412, 414], "permittivity_that_each_adds": [0.01, 0.09, 0.04, 0.53, 0.01, 0.03, 0.01, 0.24, 0.0, 0.01, 0.33, 0.47, 0.51, 0.09, 0.91, 0.04, 0.0, 0.93, 0.15, 0.02, 0.34, 0.11, 0.0, 0.04, 0.04, 0.01, 0.64, 0.0, 0.01, 0.05, 0.27, 0.2, 0.0, 0.19, 0.0], "other_optical_frequencies_cm-1": [52, 67, 75, 76, 86, 93, 93, 98, 107, 113, 120, 128, 132, 140, 140, 146, 151, 162, 164, 176, 176, 179, 180, 186, 207, 213, 216, 220, 226, 233, 233, 245, 249, 250, 251, 275, 278, 361, 362, 366, 367, 369, 375, 375, 415, 417], "highest_polar_longitudinal_frequency_cm-1": 438}, "structure": {"cell": {"a": 12.717, "b": 7.403, "c": 6.021}, "sites": [["Mn", "4a", 0, 0, 0], ["Mn", "4c", 0.2287, 0.25, 0.4933], ["Ge", "4c", 0.4105, 0.25, 0.9146], ["S", "4c", 0.0702, 0.25, 0.7426], ["S", "4c", 0.4073, 0.25, 0.2789], ["S", "8d", 0.1677, 0.5157, 0.2495]], "relaxed_in": "r²SCAN", "starting_structure": "a calculated one from the Materials Project"}, "ground_state": {"method": "r²SCAN", "program": "dft", "energy_above_hull_meV_per_atom": 0, "magnetic_order": "antiferromagnetic"}, "notes_on_the_results": {"notes": ["Of the 6.32 that the ions add to the mean permittivity, 0.93 comes from the vibration at 210 cm⁻¹ (kinetic energy 68% S and 26% Mn), 0.91 from that at 176 cm⁻¹ (63% Mn, 22% S and 15% Ge) and 0.64 from that at 263 cm⁻¹ (68% S, 20% Ge and 11% Mn). The lowest vibration that adds 0.1 or more is at 96 cm⁻¹ (75% Mn, 13% S and 12% Ge), and adds 0.53. The polar vibrations' mean frequency, weighted by what each adds and taken over inverse squares, is 168 cm⁻¹. That leaves out those under 90 cm⁻¹, which together add only 0.10.", "The lowest optical vibration's kinetic energy is 47% Mn, 35% S and 19% Ge, and the highest one's 73% S and 27% Ge.", "Where the gap without exact exchange is narrow or closed, as it is here, HSE06's electronic permittivity can be far off.", "The structure's symmetry forbids piezoelectricity.", "For comparison, the crystal was relaxed again and calculated wholly in PBEsol, with a U of 3.9 eV on Mn. Its volume there is 0.6% larger. Its gap on the k-mesh is then 1.31 eV. That gives a mean electronic permittivity of 6.89 and a static one of 12.5, with the lowest vibration at 48 cm⁻¹. That relaxation, and any run in PBEsol with phonons or Berry phases, count in this record's times, but not in its values.", "The remaining notes are on the crystal's structure and ground state.", "Without a U, the gap in r²SCAN of a compound with moments on an open d shell can be several times too narrow."]}, "run_times": {"this_property": ["r²SCAN finite-difference Γ-point phonons with their ground state (28 atoms, 48 k-points, spin-polarised): 26 min on 16 vCPUs (Intel Xeon).", "r²SCAN single point with Berry-phase polarisation, 26 runs (28 atoms, 90 k-points, spin-polarised): 35 s to 2.7 min each on 16 vCPUs, summing to 45 min.", "HSE06 single point (28 atoms, 18 k-points, spin-polarised): 77 s on 16 vCPUs (Intel Xeon).", "HSE06 DFPT permittivity and Born charges with their ground state (28 atoms, 18 k-points, further k-points of its own for the field's response, spin-polarised): 60 min on 32 vCPUs (Intel Xeon).", "PBEsol+U single point (28 atoms, 18 k-points, spin-polarised): 23 s on 4 vCPUs (AMD EPYC).", "PBEsol+U single point (28 atoms, 90 k-points, spin-polarised): 22 s on 16 vCPUs (AMD EPYC).", "PBEsol+U relaxation (28 atoms, 18 k-points, spin-polarised, 5 steps): 14 s on 16 vCPUs (AMD EPYC).", "PBEsol+U single point with band energies, 3 runs (28 atoms, 90 k-points, spin-polarised): from 28 s (bands at 13 k-points) to 60 s (bands at 81 k-points) on 16 vCPUs (AMD EPYC), summing to 2.2 min.", "PBEsol+U DFPT Γ-point phonons, permittivity and Born charges with their ground state (28 atoms, 48 k-points, further k-points of its own for the field's response, spin-polarised): 5.8 min on 16 vCPUs (AMD EPYC).", "Together these used 53 vCPU-hours."]}}